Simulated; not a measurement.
{"title": "First ligand exchange, on hydroxylated monoclinic ZrO₂(-111), with 4.5 bridging OH per nm²: HfCp(NMe₂)₃ binds at O–H and loses NMe₂ as HNMe₂", "sort": "first ligand exchange", "process": "Steps of this sort occur in a precursor's half-cycle of atomic layer deposition. These molecules and this surface are one of many combinations that were calculated for comparison, and need not be a working process.", "equation": "O–H* + HfCp(NMe₂)₃ → O–Hf(C₅H₅)(NMe₂)₂* + HNMe₂", "notation": "A star marks what is bound to the surface. Cp is cyclopentadienyl and NMe₂ is dimethylamido.", "surface": "hydroxylated monoclinic ZrO₂(-111), with 4.5 bridging OH per nm²", "molecules": ["HfCp(NMe₂)₃, (cyclopentadienyl)tris(dimethylamido)hafnium", "HNMe₂, dimethylamine"], "series": [{"series": "on several surfaces: HfCp(NMe₂)₃ binds at X–H and loses NMe₂ as HNMe₂", "what_changes": "the surface", "here": "hydroxylated monoclinic ZrO₂(-111), with 4.5 bridging OH per nm²"}, {"series": "on hydroxylated monoclinic ZrO₂(-111), with 4.5 bridging OH per nm²: M(C₅H₅)(NMe₂)₃ binds at O–H and loses NMe₂ as HNMe₂", "what_changes": "the central atom M", "here": "Hf"}, {"series": "on hydroxylated monoclinic ZrO₂(-111), with 4.5 bridging OH per nm²: a precursor of Hf binds at O–H and loses NMe₂ as HNMe₂", "what_changes": "the rest of the precursor", "here": "HfCp(NMe₂)₃"}, {"series": "on hydroxylated monoclinic ZrO₂(-111), with 4.5 bridging OH per nm²: HfCp(NMe₂)₃ loses one NMe₂ after another, the first as it arrives from the gas", "what_changes": "the number of ligands already lost", "here": 0}], "method": {"slab": "The slab was cut from the bulk crystal, with 3 trilayers, of which the lowest is held. Water was split on it, at places that were sought with the learned potential PET-MAD and ranked in r²SCAN+rVV10. Its back has the same ending, which is held too. The cell has r²SCAN+rVV10's own lattice constants. Every OH bridges two Zr, whereas half of those on the like face of HfO₂ are terminal, so the two differ in their sites as well as their cation. For this record DFT relaxed all but the 45 held atoms of the slab's 126 (Zr₃₆H₁₂O₇₈), in a periodic cell of 11.97 by 12.18 Å at 114° (1.33 nm²) that is 30 Å high. Any DFT that went into making the slab beforehand, as for its lattice constants, was done in our DFT code, another plane-wave PAW code.", "dft": "Plane-wave PAW DFT in VASP 6.6.1, with a cutoff of 500 eV, the Γ point alone, Gaussian smearing of 0.01 eV and a dipole correction. Each gas is one molecule in a box, at the same cutoff. The PAW datasets are VASP's C_GW_new, H_GW, Hf_sv_GW, N_GW_new, O_GW_new and Zr_sv_GW, whose projectors are applied in real space on slabs. Structures were converged on r²SCAN+rVV10's own forces, to 0.03 eV/Å unless a doubt says otherwise, by our optimiser, in which a learned potential only chooses the next point. Each energy is then a single point from a fresh start, with its total moment held at a whole number. Where a closed shell on a slab had orbitals that polarise easily, or a narrow gap, a start with opposed moments was tried too, and a triplet if that won, if the gap was narrow or, in r²SCAN+rVV10, if one atom had filled and empty levels close together. A molecule with a small gap was tried at other total moments. Other methods began from r²SCAN+rVV10's moments, and on a slab kept an open shell's total. The lowest state is given, and that search can miss a lower one. The values in HSE06-D3(BJ), rev-vdW-DF2 and RPBE are such single points on r²SCAN+rVV10's structures, and not those methods' own minima or saddles. RPBE has no dispersion term, so can put a state that dispersion binds, as it does a large adsorbed molecule, far too high. Short launches in RPBE start each run, seed its spins, and print the charges of r²SCAN+rVV10's orbitals, which they then hold still. Their energies and forces, of which VASP can warn, aren't used.", "search": "Paths were searched with the potential PET-MAD (PET-MAD-S 1.6, learned from r²SCAN without spin), with D3(BJ) added. From 22 choices of reacting atoms it relaxed 224 poses with the bonds half made, tried to climb from 32 of them to saddles, and drove the bonds from 20 other starts, and found 37 paths, repeats included. The choices were of these sorts: at an OH bonded to two Zr, with that group's own hydrogen; at an O atom bonded to three Zr, with the proton of a neighbour, an OH bonded to two Zr; at an OH bonded to two Zr, with that group's own hydrogen, from a start that also touches an O atom bonded to three Zr. A second learned potential made 188 further searches for saddles and relaxed 200 poses of the adsorbed gas. The path that is given began as the second potential's proposal. 6 of the lowest paths were then tried in DFT. The record gives one that runs downhill from the gas if there is one, and otherwise the lowest, preferring those without side reactions. Each saddle has a negative curvature in DFT, and was followed down on both sides. A lower path, or another reaction altogether, may exist. Any barrier between the gas and the path's start wasn't searched for in DFT.", "zero_point_terms": "They are harmonic, from the vibrations of 14 atoms at and around the reacting bonds, with all the others held. Each is for r²SCAN+rVV10's own states, and needn't suit a method whose value is between others. None is given for a value whose free molecule isn't wholly among those atoms. DFT's are from central differences of 0.03 Å, which soften the turning of an X–H, so that a free H₂'s or HF's reads up to about 200i cm⁻¹. "}, "known_errors": ["This sort of step missed our check against measurements. Against 4 measured apparent activation energies, of silanes with silica's OH and of water with Al–CH₃, with zero-point terms added, r²SCAN+rVV10 was off by 0.27 eV on average (31% of their mean size), and too low in 2. On the same structures the error was 0.26 eV (30%) in HSE06-D3(BJ), 0.28 eV (33%) in rev-vdW-DF2, 0.48 eV (56%) in RPBE. Of 5 differences over 0.3 eV between those cases, r²SCAN+rVV10 had the right sign in 3, and was off by 0.45 eV (55%) on average. One reference was measured in supercritical CO₂, and one is our slope through two measured rates. No barrier of a metal precursor, or on a nitride, was checked. As a rough test of energies, one molecule's ligand exchanges in r²SCAN+rVV10 released this share of a whole cycle's measured heat, which includes the film's condensation: 72% for Al₂O₃. These checks, and any counts of repeated searches, are from calculations in our DFT code, another code. On our DFT code's structures for 81 cases, VASP's barriers and energies differed from that code's by a mean 0.016 eV in r²SCAN+rVV10 (1.4% of their mean size), by 0.009 eV or less in HSE06-D3(BJ) and RPBE (under 1%), and by 0.031 eV in rev-vdW-DF2 (3%). In the 38 quickest of 64 cases that were repeated whole, r²SCAN+rVV10's values differed by a median 0.013 eV (1%). But three of those searches ended with another path or site, and had values up to fourfold, or 1.5 eV, apart.", "In 97 random steps of this kind, searched with one potential, a second search with twice the tries found a path more than 0.1 eV lower, or one with no barrier, in 16, where barriers averaged 0.9 eV. Three slower ones hadn't ended, and neither search can find a mechanism that wasn't among its routes.", "In our DFT code, a finer k-mesh moved barriers and reaction energies by under 0.01 eV on average (under 1%), and by 0.17 eV at most.", "Energies are electronic ones, extrapolated to no smearing, with no zero-point, thermal or entropy terms and no spin–orbit coupling. They hold for this slab and coverage, and the slab's size wasn't varied for this case."], "reacting_bonds": {"site_and_mechanism": "at an OH bonded to two Zr, with that group's own hydrogen", "bonds_to_form": ["H126–N139", "Hf127–O118"], "bonds_to_break": ["O118–H126"], "bonds_free_to_break_or_stay": ["Hf127–N139"]}, "outcome": "One saddle was found on the path.", "values": [{"quantity": "barrier", "definition": "The energy of the saddle less that of the path's start.", "eV": {"r²SCAN+rVV10": 0.37, "HSE06-D3(BJ)": 0.31, "rev-vdW-DF2": 0.29, "RPBE": 0.12}, "agreement": "The slab's 3 methods with dispersion span 0.08 eV, or 22% of r²SCAN+rVV10's value.", "zero_point_term_to_add_eV": {"r²SCAN+rVV10": -0.1}}, {"quantity": "saddle's energy from the gas", "definition": "The energy of the saddle less that of the reactants apart. It's negative where the saddle lies below the gas's level.", "eV": {"r²SCAN+rVV10": -1.21, "HSE06-D3(BJ)": -1.42, "rev-vdW-DF2": -0.9, "RPBE": 1.34}, "agreement": "The slab's 3 methods with dispersion agree on the sign, and span 0.52 eV, or 43% of r²SCAN+rVV10's value. RPBE, without dispersion, has the opposite sign to r²SCAN+rVV10."}, {"quantity": "reverse barrier", "definition": "The energy of the saddle less that of the path's end.", "eV": {"r²SCAN+rVV10": 1.24, "HSE06-D3(BJ)": 1.18, "rev-vdW-DF2": 1.16, "RPBE": 0.84}, "agreement": "The slab's 3 methods with dispersion span 0.08 eV, or 6% of r²SCAN+rVV10's value.", "zero_point_term_to_add_eV": {"r²SCAN+rVV10": -0.19}}, {"quantity": "largest rise", "definition": "Each method's own largest rise from one state to a later one, between the reactants and the products, among the states that it calculated. In r²SCAN+rVV10 it's from the path's start to the saddle.", "eV": {"r²SCAN+rVV10": 0.37, "HSE06-D3(BJ)": 0.31, "rev-vdW-DF2": 0.29, "RPBE": 1.34}, "agreement": "The slab's 3 methods with dispersion span 0.08 eV, or 22% of r²SCAN+rVV10's value.", "zero_point_term_to_add_eV": {"r²SCAN+rVV10": -0.1}}, {"quantity": "adsorption energy", "definition": "The energy of the path's start less that of the reactants apart. It's negative where the gas binds. The value includes a change of the surface's own, in which Zr105–O118 parted. Only places near the reacting sites were searched.", "eV": {"r²SCAN+rVV10": -1.57, "HSE06-D3(BJ)": -1.72, "rev-vdW-DF2": -1.2, "RPBE": 1.22}, "agreement": "The slab's 3 methods with dispersion agree on the sign, and span 0.52 eV, or 33% of r²SCAN+rVV10's value. RPBE, without dispersion, has the opposite sign to r²SCAN+rVV10."}, {"quantity": "reaction energy", "definition": "The energy of the products apart less that of the reactants apart. It's negative where the step releases energy. The surface after was relaxed from this path's end, and may not be in its lowest form.", "eV": {"r²SCAN+rVV10": -2.11, "HSE06-D3(BJ)": -2.44, "rev-vdW-DF2": -1.82, "RPBE": -0.18}, "agreement": "The slab's 3 methods with dispersion agree on the sign, and span 0.62 eV, or 29% of r²SCAN+rVV10's value. RPBE, without dispersion, has the same sign as r²SCAN+rVV10."}, {"quantity": "reaction energy to the lowest product found"}, {"quantity": "reaction energy before anything leaves", "definition": "The energy of the path's end less that of the reactants apart.", "eV": {"r²SCAN+rVV10": -2.45, "HSE06-D3(BJ)": -2.6, "rev-vdW-DF2": -2.06, "RPBE": 0.5}, "agreement": "The slab's 3 methods with dispersion agree on the sign, and span 0.54 eV, or 22% of r²SCAN+rVV10's value. RPBE, without dispersion, has the opposite sign to r²SCAN+rVV10."}, {"quantity": "desorption energy of what leaves", "definition": "The energy of the products apart less that of the path's end. It includes the surface's relaxation afterwards, and no barrier to it was searched for.", "eV": {"r²SCAN+rVV10": 0.33, "HSE06-D3(BJ)": 0.16, "rev-vdW-DF2": 0.24, "RPBE": -0.68}, "agreement": "The slab's 3 methods with dispersion agree on the sign, and span 0.17 eV, or 52% of r²SCAN+rVV10's value. RPBE, without dispersion, has the opposite sign to r²SCAN+rVV10.", "zero_point_term_to_add_eV": {"r²SCAN+rVV10": -0.08}}], "rate_constants": {"about": "log₁₀ of rates in s⁻¹ over one saddle at one site, by harmonic transition-state theory. Each takes its method's energies, and r²SCAN+rVV10's quantum vibrations of the atoms that the zero-point terms cover, with those under 50 cm⁻¹ raised to that. The spread is that of the methods with dispersion. It isn't the whole error, since tunnelling, other paths, anharmonic motion and the other atoms' entropy are left out. None is given where a barrier is too low for the theory, or from a molecule that the method binds by under 3kT. They haven't been checked against measurements, and aren't rates of growth or etching.", "tables": [{"of": "From the path's start over the saddle. The molecule can desorb instead, so this doesn't rank gases by how readily they react.", "rates": [{"celsius": 100, "log10_per_second": {"r²SCAN+rVV10": 9.3, "HSE06-D3(BJ)": 10.2, "rev-vdW-DF2": 10.3, "RPBE": null}, "spread_in_decades": 1.0}, {"celsius": 200, "log10_per_second": {"r²SCAN+rVV10": 10.1, "HSE06-D3(BJ)": 10.8, "rev-vdW-DF2": 10.9, "RPBE": null}, "spread_in_decades": 0.8}, {"celsius": 300, "log10_per_second": {"r²SCAN+rVV10": 10.6, "HSE06-D3(BJ)": 11.2, "rev-vdW-DF2": 11.3, "RPBE": null}, "spread_in_decades": 0.7}, {"celsius": 400, "log10_per_second": {"r²SCAN+rVV10": 11.0, "HSE06-D3(BJ)": 11.5, "rev-vdW-DF2": 11.6, "RPBE": null}, "spread_in_decades": 0.6}]}, {"of": "Backwards from the path's end over the saddle. The molecule can desorb instead, so this doesn't rank gases by how readily they react.", "rates": [{"celsius": 100, "log10_per_second": {"r²SCAN+rVV10": -1.4, "HSE06-D3(BJ)": null, "rev-vdW-DF2": -0.3, "RPBE": null}}, {"celsius": 200, "log10_per_second": {"r²SCAN+rVV10": 1.7, "HSE06-D3(BJ)": null, "rev-vdW-DF2": 2.5, "RPBE": null}}, {"celsius": 300, "log10_per_second": {"r²SCAN+rVV10": 3.7, "HSE06-D3(BJ)": null, "rev-vdW-DF2": 4.4, "RPBE": null}}, {"celsius": 400, "log10_per_second": {"r²SCAN+rVV10": 5.1, "HSE06-D3(BJ)": null, "rev-vdW-DF2": null, "RPBE": null}}]}]}, "notes": ["HSE06-D3(BJ)'s exact exchange is on VASP's coarser grid (PRECFOCK = Fast). "], "states": {"about": "All of these are r²SCAN+rVV10's, unless a key names another method. An atom's number is its place in the cell, and a bonded neighbour is any atom within about 1.3 times the sum of the covalent radii, which at a saddle can be a mere contact. Energies count from the surface before the step, with any arriving gas far away. An imaginary wavenumber is from DFT's curvature along a direction that the optimiser's model gave, so its size is roughly a lower limit. Stiff vibrations are the harmonic ones above 1300 cm⁻¹, of the atoms around the reacting bonds alone. A slab's gap and edges are those of the whole thin slab at its k-points, surface states and underside included, so they aren't the material's own. Where a molecule has no bound empty level, its LUMO is a state of its box. The dipole is the whole cell's, and is positive where its positive end is on top. Bader's charges are from VASP's smooth valence density, in basins that critic2 found, and in tests lay up to 0.23 e from those of our DFT code (about 6% of Si's, and 10% of H's). Bader's charges are left out where their basins were doubtful, and on a slab with covalent bonds between like atoms, where their signs can mislead. Hirshfeld's are on another scale, and are usually several times smaller. ", "in_order": [{"state": "the surface before the step", "is": "a minimum", "lengths_Å": {"O118–H126": 0.97}, "stiff_vibrations_per_cm": [3745], "bonded_neighbours_Å": {"O118": "H126 0.97, Zr98 2.19, Zr105 2.36", "H126": "O118 0.97"}, "bader_charges_e": {"O118": -1.33, "H126": 0.63}, "hirshfeld_charges_e": {"O118": -0.4, "H126": 0.12}, "gap_eV": {"r²SCAN+rVV10": 4.43, "HSE06-D3(BJ)": 5.54}, "band_edges_from_the_vacuum_eV": {"r²SCAN+rVV10": {"highest_filled": -6.53, "lowest_empty": -2.1}, "HSE06-D3(BJ)": {"highest_filled": -7.23, "lowest_empty": -1.69}}, "dipole_e_Å": -0.01}, {"state": "the arriving gas", "is": "a molecule of HfC₁₁H₂₃N₃", "lengths_Å": {"Hf127–N139": 2.04}, "bonded_neighbours_Å": {"Hf127": "N157 2.04, N139 2.04, N148 2.05, C131 2.51, C130 2.53, C132 2.54, C128 2.55, C129 2.56", "N139": "C140 1.44, C138 1.46, Hf127 2.04"}, "hirshfeld_charges_e": {"N139": -0.26}, "homo_lumo_gap_eV": {"r²SCAN+rVV10": 3.76, "HSE06-D3(BJ)": 4.57}}, {"state": "the path's start", "is": "a minimum", "energy_eV": -1.57, "lengths_Å": {"H126–N139": 2.41, "Hf127–O118": 2.19, "O118–H126": 0.97, "Hf127–N139": 2.11}, "bonded_neighbours_Å": {"O118": "H126 0.97, Hf127 2.19, Zr98 2.21", "H126": "O118 0.97", "Hf127": "N157 2.08, N139 2.11, N148 2.31, O118 2.19, C128 2.51, C129 2.51, C132 2.53, C130 2.55, C131 2.56", "N139": "C138 1.45, C140 1.45, Hf127 2.11"}, "hirshfeld_charges_e": {"O118": -0.35, "H126": 0.09, "N139": -0.26}, "gap_eV": {"r²SCAN+rVV10": 2.52, "HSE06-D3(BJ)": 3.46}, "dipole_e_Å": 0.1, "other_bonds_since_the_reactants": "Zr105–N148 formed, and Zr105–O118 parted"}, {"state": "the saddle", "is": "a saddle", "energy_eV": -1.21, "lengths_Å": {"H126–N139": 1.39, "Hf127–O118": 2.12, "O118–H126": 1.13, "Hf127–N139": 2.3}, "angles_deg": {"O118–H126–N139": 141, "Hf127–N139–H126": 68, "H126–O118–Hf127": 79, "N139–Hf127–O118": 65}, "imaginary_wavenumber_per_cm": 636, "bonded_neighbours_Å": {"O118": "H126 1.13, Zr98 2.05, Hf127 2.12", "H126": "O118 1.13, Hf127 2.21", "Hf127": "N157 2.08, N148 2.24, N139 2.30, O118 2.12, H126 2.21, C130 2.51, C131 2.51, C129 2.52, C128 2.53, C132 2.53, C149 2.86", "N139": "C140 1.45, C138 1.46, Hf127 2.30"}, "bader_charges_e": {"O118": -1.32, "H126": 0.57, "Hf127": 2.37, "N139": -1.27}, "hirshfeld_charges_e": {"O118": -0.4, "H126": 0.06, "N139": -0.2}, "gap_eV": {"r²SCAN+rVV10": 2.9, "HSE06-D3(BJ)": 3.84}, "dipole_e_Å": 0.24, "other_bonds_since_the_reactants": "Zr105–N148 formed, and Zr105–O118 parted"}, {"state": "the path's end", "is": "a minimum", "energy_eV": -2.45, "lengths_Å": {"H126–N139": 1.02, "Hf127–O118": 1.94, "O118–H126": 2.78, "Hf127–N139": 2.53}, "bonded_neighbours_Å": {"O118": "Hf127 1.94, Zr98 2.08", "H126": "N139 1.02", "Hf127": "O118 1.94, N157 2.07, N148 2.27, N139 2.53, C130 2.50, C131 2.54, C129 2.55, C132 2.59, C128 2.60", "N139": "H126 1.02, C140 1.47, C138 1.47, Hf127 2.53"}, "hirshfeld_charges_e": {"O118": -0.47, "H126": 0.09, "N139": -0.12}, "gap_eV": {"r²SCAN+rVV10": 3.24, "HSE06-D3(BJ)": 4.21}, "dipole_e_Å": 0.51, "other_bonds_since_the_reactants": "Zr105–N148 formed, and Zr105–O118 parted"}, {"state": "the surface after the step", "is": "a minimum", "lengths_Å": {"Hf127–O118": 1.95}, "bonded_neighbours_Å": {"O118": "Hf127 1.95, Zr98 2.02", "Hf127": "O118 1.95, O108 2.31, N157 2.09, N148 2.24, C132 2.52, C128 2.53, C131 2.59, C129 2.60, C130 2.63"}, "hirshfeld_charges_e": {"O118": -0.45}, "gap_eV": {"r²SCAN+rVV10": 2.56, "HSE06-D3(BJ)": 3.48}, "band_edges_from_the_vacuum_eV": {"r²SCAN+rVV10": {"highest_filled": -4.67, "lowest_empty": -2.11}, "HSE06-D3(BJ)": {"highest_filled": -5.2, "lowest_empty": -1.73}}, "dipole_e_Å": 0.01, "other_bonds_since_the_reactants": "Zr105–N148 and O108–Hf127 formed, and Zr105–O118 parted"}, {"state": "the leaving gas", "is": "a molecule of C₂H₇N", "lengths_Å": {"H126–N139": 1.01}, "bonded_neighbours_Å": {"H126": "N139 1.01", "N139": "H126 1.01, C138 1.45, C140 1.45"}, "bader_charges_e": {"H126": 0.4, "N139": -1.14}, "hirshfeld_charges_e": {"H126": 0.1, "N139": -0.17}, "homo_lumo_gap_eV": {"r²SCAN+rVV10": 5.13, "HSE06-D3(BJ)": 5.61}}]}, "structures": {"about": "Positions in Å of the reacting groups and the atoms that hold them, with the vacuum along +z. The slab is periodic in its plane, so two bonded atoms may be printed a cell apart. The minima and saddles are r²SCAN+rVV10's.", "the path's start": "Zr98 -3.56 9.48 14.29; Zr105 -0.62 10.97 14.91; O118 -3.20 10.49 16.22; H126 -3.96 11.08 16.27; Hf127 -2.63 10.10 18.30; C128 -3.24 7.70 18.72; C129 -2.53 7.72 17.49; C130 -1.18 8.07 17.76; C131 -1.07 8.26 19.16; C132 -2.34 8.04 19.75; H133 -4.30 7.49 18.84; H134 -2.95 7.52 16.52; H135 -0.40 8.24 17.04; H136 -0.16 8.54 19.68; H137 -2.58 8.14 20.80; C138 -5.73 11.06 17.64; N139 -4.69 10.51 18.49; C140 -5.32 10.06 19.72; H141 -6.36 10.27 17.17; H142 -6.42 11.69 18.22; H143 -5.35 11.74 16.86; H144 -5.85 10.88 20.23; H145 -6.06 9.27 19.54; H146 -4.58 9.67 20.42; C147 0.39 11.03 18.16; N148 -0.84 11.24 17.40; C149 -1.24 12.63 17.71; H150 0.76 10.01 18.07; H151 1.19 11.73 17.83; H152 0.24 11.24 19.23; H153 -0.57 13.36 17.22; H154 -2.25 12.85 17.37; H155 -1.18 12.81 18.79; C156 -3.10 12.29 20.42; N157 -2.35 11.07 20.12; C158 -1.52 10.78 21.26; H159 -3.72 12.16 21.32; H160 -2.42 13.14 20.62; H161 -3.76 12.56 19.59; H162 -0.91 9.89 21.12; H163 -2.12 10.64 22.18; H164 -0.82 11.61 21.48", "the saddle": "Zr98 -3.57 9.45 14.36; Zr105 -0.59 10.96 14.85; O118 -3.49 9.78 16.39; H126 -4.41 9.64 17.02; Hf127 -2.65 9.83 18.32; C128 -2.86 7.37 18.88; C129 -2.12 7.45 17.68; C130 -0.89 8.08 17.95; C131 -0.86 8.38 19.34; C132 -2.08 7.94 19.91; H133 -3.84 6.93 18.99; H134 -2.48 7.08 16.73; H135 -0.13 8.34 17.22; H136 -0.05 8.86 19.86; H137 -2.37 8.05 20.94; C138 -5.73 11.09 17.76; N139 -4.95 9.96 18.26; C140 -5.76 9.22 19.21; H141 -6.65 10.73 17.26; H142 -6.07 11.76 18.56; H143 -5.16 11.68 17.03; H144 -6.08 9.87 20.05; H145 -6.68 8.83 18.74; H146 -5.22 8.38 19.64; C147 0.18 11.22 18.16; N148 -1.09 11.17 17.43; C149 -1.74 12.47 17.71; H150 0.72 10.27 18.09; H151 0.83 12.02 17.75; H152 0.03 11.45 19.22; H153 -1.21 13.30 17.22; H154 -2.77 12.50 17.33; H155 -1.75 12.67 18.79; C156 -3.67 11.96 20.29; N157 -2.72 10.88 20.12; C158 -1.97 10.75 21.36; H159 -4.44 11.71 21.03; H160 -3.17 12.88 20.65; H161 -4.18 12.21 19.36; H162 -1.20 9.98 21.30; H163 -2.63 10.51 22.21; H164 -1.47 11.70 21.61", "the path's end": "Zr98 -3.55 9.52 14.34; Zr105 -0.61 10.96 14.90; O118 -3.19 10.54 16.11; H126 -5.29 9.17 17.31; Hf127 -2.69 10.18 17.95; C128 -3.26 7.77 18.71; C129 -2.37 7.67 17.62; C130 -1.14 8.23 18.02; C131 -1.27 8.64 19.37; C132 -2.58 8.36 19.79; H133 -4.28 7.39 18.71; H134 -2.60 7.20 16.67; H135 -0.26 8.34 17.39; H136 -0.49 9.11 19.97; H137 -3.00 8.59 20.76; C138 -5.95 11.05 17.28; N139 -5.21 9.97 17.95; C140 -5.90 9.65 19.21; H141 -6.95 10.70 16.97; H142 -6.11 11.88 17.96; H143 -5.36 11.44 16.44; H144 -5.78 10.50 19.89; H145 -6.97 9.46 19.06; H146 -5.44 8.78 19.69; C147 0.43 11.03 18.18; N148 -0.78 11.30 17.41; C149 -1.07 12.72 17.69; H150 0.77 10.00 18.08; H151 1.25 11.70 17.86; H152 0.28 11.25 19.25; H153 -0.28 13.36 17.24; H154 -2.02 13.03 17.27; H155 -1.07 12.91 18.77; C156 -3.86 12.69 19.22; N157 -3.09 11.49 19.49; C158 -2.63 11.52 20.87; H159 -4.78 12.74 19.82; H160 -3.28 13.60 19.45; H161 -4.14 12.75 18.16; H162 -2.00 10.66 21.10; H163 -3.48 11.52 21.58; H164 -2.05 12.43 21.08"}, "run_times": ["search for the step's paths with the learned potential PET-MAD and D3(BJ) (164 atoms): 10,370 s on 16 vCPUs (AMD EPYC).", "first guesses at the step's saddles with the learned potential PET-MAD and D3(BJ) (164 atoms): 871 s on 16 vCPUs (AMD EPYC).", "searches for saddles and their ends with a learned potential, and not DFT, 3 runs (164 atoms): 53 to 328 s each on one shared H100.", "turning groups about their bonds, with no energies: 3 s on 4 vCPUs (AMD EPYC).", "relaxations with a learned potential, and not DFT, 2 runs (154 to 164 atoms): 37 to 54 s each on one shared H100.", "checks of the proposed structures with the learned potential PET-MAD and D3(BJ), 2 runs (164 atoms): 101 to 2,643 s each on 8 vCPUs (AMD EPYC).", "r²SCAN+rVV10 relaxation in VASP, with the learned potential PET-MAD choosing the steps, 9 runs (126 to 164 atoms): 531 to 3,651 s each on 32 vCPUs (AMD EPYC).", "r²SCAN+rVV10 single point in VASP, after a rough start in RPBE, 12 runs (126 to 164 atoms): 439 to 715 s each on 32 vCPUs (AMD EPYC, Intel Xeon).", "r²SCAN+rVV10 relaxation of a molecule in VASP, with the learned potential PET-MAD choosing the steps, 3 runs (10 to 38 atoms): 126 to 2,849 s each on 8 vCPUs (AMD EPYC).", "r²SCAN+rVV10 single point of a molecule in VASP, after a rough start in RPBE, 3 runs (10 to 38 atoms): 152 to 1,393 s each on 8 vCPUs (AMD EPYC).", "r²SCAN+rVV10 search for saddles and their ends in VASP, with the learned potential PET-MAD choosing the steps (164 atoms): 54,678 s on 32 vCPUs (Intel Xeon).", "search for the lowest product with the learned potential PET-MAD and D3(BJ) (164 atoms): 787 s on 16 vCPUs (AMD EPYC).", "rev-vdW-DF2 single point in VASP, after a rough start in RPBE, 6 runs (126 to 164 atoms): 282 to 457 s each on 16 vCPUs (AMD EPYC, Intel Xeon).", "RPBE single point in VASP, after a rough start in RPBE, 6 runs (126 to 164 atoms): 322 to 441 s each on 16 vCPUs (AMD EPYC, Intel Xeon).", "HSE06-D3(BJ) single point in VASP, after a rough start in RPBE, 6 runs (126 to 164 atoms): 1,284 to 3,581 s each on 32 vCPUs (AMD EPYC, Intel Xeon).", "rev-vdW-DF2 single point of a molecule in VASP, after a rough start in RPBE, 2 runs (10 to 38 atoms): 47 to 1,259 s each on 8 vCPUs (AMD EPYC).", "RPBE single point of a molecule in VASP, after a rough start in RPBE, 2 runs (10 to 38 atoms): 26 to 496 s each on 8 vCPUs (AMD EPYC).", "HSE06-D3(BJ) single point of a molecule in VASP, after a rough start in RPBE, 2 runs (10 to 38 atoms): 59 to 161 s each on 8 vCPUs (AMD EPYC, Intel Xeon).", "r²SCAN+rVV10 force constants by finite differences in VASP, 5 runs (126 to 164 atoms): 3,626 to 17,150 s each on 32 vCPUs (AMD EPYC, Intel Xeon).", "r²SCAN+rVV10 force constants by finite differences in VASP, 2 runs (10 to 38 atoms): 1,650 to 13,114 s each on 8 vCPUs (AMD EPYC, Intel Xeon)."]}